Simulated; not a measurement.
{"formula": "K4NpO2(SO4)2Cl", "space_group": "P2/c", "property": "Mössbauer parameters", "of": {"nucleus": "237Np"}, "method": {"name": "r²SCAN", "program": "dft", "known_error": "In our tests its isomer shifts missed 6 measured ones by 6 mm/s on average, of a range of 92."}, "notes": ["The parameters are for atoms at rest. They are calculated with harder PAW data than usual. Velocities are for the γ ray of 59.54 keV. They are calculated without the U, on the structure and in the magnetic order that r²SCAN+U gave. The coupling is eQVzz, for the ground level's tabulated quadrupole moment Q of +3886 mb (Stone, IAEA, INDC(NDS)-0833, 2021).", "The isomer shift is against NpAl₂, from the density at the nucleus by a straight line that is fitted to the measured shifts of 6 sites. So few sites, of which only one is in a metal, make the known error itself unsure. The one of Np(VI) was missed by 16 mm/s when it was left out of the fit. We haven't compared this nucleus's calculated couplings with measured ones.", "Spin–orbit coupling is left out, which can move the gradients at and beside Np. In our tests it moved some heavy elements' by next to nothing, and Bi's in Bi₂Se₃ by over half.", "The gradients are those of the magnetic state, whose order, uneven filling of the orbitals or slight distortion can give a site a gradient or an asymmetry that the structure's symmetry forbids.", "The remaining notes are on the crystal's structure and ground state.", "The ground state's moments on neptunium are the spins alone, without the orbital moments that spin–orbit coupling brings. The real moments on neptunium, and their order, may be quite different, or they may vanish.", "r²SCAN+U can choose the wrong magnetic order, or give one to a crystal that really has none."], "caution": "The crystal's structure or ground state is in some doubt; see the notes after the results.", "values": {"sites": {"Np": {"isomer_shift_mm_per_s": -16, "quadrupole_coupling_mm_per_s": null}}}, "structure": {"cell": {"a": 10.029, "b": 4.532, "c": 15.547, "beta": 115.53}, "sites": [["K", "4g", 0.1654, 0.2339, 0.1062], ["K", "4g", 0.4352, 0.2289, 0.871], ["Np", "2e", 0, 0.7399, 0.25], ["S", "4g", 0.2033, 0.3465, 0.4318], ["Cl", "2f", 0.5, 0.2662, 0.25], ["O", "4g", 0.0849, 0.2317, 0.3388], ["O", "4g", 0.1529, 0.2613, 0.7159], ["O", "4g", 0.1708, 0.2568, 0.5113], ["O", "4g", 0.189, 0.3261, 0.9199], ["O", "4g", 0.3501, 0.2532, 0.4441]], "relaxed_in": "r²SCAN+U (U = 1 eV on Np)", "starting_structure": "a calculated one from the Materials Project"}, "ground_state": {"method": "r²SCAN+U", "program": "dft", "energy_above_hull_meV_per_atom": 0, "magnetic_order": "ferromagnetic", "kind_of_order_is_decided_in_this_method": false}, "notes_on_the_results": {"notes": ["At Np the calculation gives a quadrupole coupling eQVzz of +118.78 mm/s, from Vzz = +60.7 towards a neighbouring O and η = 0.27, with Vzz in 10²¹ V/m².", "No quadrupole coupling is given as a value, since the f shell may be partly filled, and this calculation can't be relied on for which of its orbitals are filled.", "No hyperfine field is given, since at Np it usually comes mostly from the 5f electrons' orbital moment, which needs spin–orbit coupling.", "The remaining notes are on the crystal's structure and ground state.", "The magnetic order is undecided, since the lowest states are too close to rank with confidence.", "An order of the f orbitals shifts atoms by up to 0.03 Å, which is averaged out in the structure that is given.", "The electrons with a U may settle in several states, and this is the lowest that a search found in this cell."]}, "run_times": {"this_property": ["r²SCAN single point, 2 runs (36 atoms, spin-polarised): 62 s (16 k-points) and 2.1 min (60 k-points) on 16 vCPUs (AMD EPYC).", "r²SCAN single point with electric field gradients (36 atoms, 60 k-points, spin-polarised, 800 eV cutoff): 9.9 min on 16 vCPUs (AMD EPYC).", "Together these used 3.5 vCPU-hours."]}}